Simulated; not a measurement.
{"formula": "C14H12N6S2", "space_group": "P-1", "property": "electric field gradients and quadrupole couplings", "method": {"name": "r²SCAN+rVV10", "program": "dft", "known_error": "In our tests on 74 crystals, 83 quadrupole couplings of various elements lay typically 10% from the measured ones, and within 25% four times in five, though small ones can be far off."}, "notes": ["The gradients are for atoms at rest. Vzz is the tensor's principal value of largest size. A coupling is the size of eQVzz/h, for the isotope's tabulated quadrupole moment Q (Stone, IAEA, INDC(NDS)-0833, 2021). A site's number counts its element's sites in the structure's order.", "Our tests had no ²H, and no ¹⁴N in a molecule. Where water or a CH₃, NH₃ or NH₄ group turns, a measured coupling is an average, and can be far smaller.", "The remaining notes are on the crystal's structure and ground state.", "In a crystal of molecules, the gap in r²SCAN+rVV10 was typically 35 to 45% narrower than by G₀W₀ in our tests."], "caution": "Some of these results are doubtful; see the notes after them.", "structure": {"cell": {"a": 4.571, "b": 11.23, "c": 14.404, "alpha": 74.45, "beta": 83.4, "gamma": 81.28}, "sites": [["C", "2i", 0.023, 0.2226, 0.1899], ["C", "2i", 0.0426, 0.6481, 0.8374], ["C", "2i", 0.1003, 0.8458, 0.8599], ["C", "2i", 0.125, 0.6344, 0.3326], ["C", "2i", 0.2119, 0.1592, 0.2714], ["C", "2i", 0.2048, 0.8032, 0.5823], ["C", "2i", 0.2833, 0.7832, 0.9326], ["C", "2i", 0.2715, 0.2939, 0.8632], ["C", "2i", 0.2762, 0.1679, 0.8697], ["C", "2i", 0.336, 0.7013, 0.263], ["C", "2i", 0.3394, 0.6539, 0.953], ["C", "2i", 0.3488, 0.8288, 0.2498], ["C", "2i", 0.4519, 0.3263, 0.4958], ["C", "2i", 0.468, 0.3603, 0.7958], ["H", "2i", 0.0517, 0.408, 0.1996], ["H", "2i", 0.0589, 0.9468, 0.8401], ["H", "2i", 0.122, 0.5361, 0.3356], ["H", "2i", 0.1243, 0.1133, 0.9218], ["H", "2i", 0.1193, 0.3394, 0.9103], ["H", "2i", 0.1946, 0.8792, 0.2934], ["H", "2i", 0.2683, 0.4701, 0.5568], ["H", "2i", 0.3259, 0.2242, 0.2939], ["H", "2i", 0.387, 0.8336, 0.9718], ["H", "2i", 0.3761, 0.0859, 0.2529], ["H", "2i", 0.4876, 0.6017, 0.0079], ["H", "2i", 0.4707, 0.4586, 0.7896], ["N", "2i", 0.0531, 0.3108, 0.6112], ["N", "2i", 0.1589, 0.6868, 0.6115], ["N", "2i", 0.2204, 0.5868, 0.9067], ["N", "2i", 0.2418, 0.3815, 0.5497], ["N", "2i", 0.3574, 0.6119, 0.5671], ["N", "2i", 0.4632, 0.1067, 0.8144], ["S", "2i", 0.0039, 0.9255, 0.6233], ["S", "2i", 0.4999, 0.1676, 0.5061]], "relaxed_in": "r²SCAN+rVV10", "starting_structure": "a measured one from the Crystallography Open Database"}, "values": {"sites": {"C1": {"Vzz_1e21_V_per_m2": 2.51, "asymmetry": 0.58}, "C2": {"Vzz_1e21_V_per_m2": 2.84, "asymmetry": 0.44}, "C3": {"Vzz_1e21_V_per_m2": 3.54, "asymmetry": 0.11}, "C4": {"Vzz_1e21_V_per_m2": 1.97, "asymmetry": 0.5}, "C5": {"Vzz_1e21_V_per_m2": 3.09, "asymmetry": 0.32}, "C6": {"Vzz_1e21_V_per_m2": 1.18, "asymmetry": 0.93}, "C7": {"Vzz_1e21_V_per_m2": 2.91, "asymmetry": 0.16}, "C8": {"Vzz_1e21_V_per_m2": 3.16, "asymmetry": 0.03}, "C9": {"Vzz_1e21_V_per_m2": 2.73, "asymmetry": 0.6}, "C10": {"Vzz_1e21_V_per_m2": 2.66, "asymmetry": 0.38}, "C11": {"Vzz_1e21_V_per_m2": 3.17, "asymmetry": 0.63}, "C12": {"Vzz_1e21_V_per_m2": 2.91, "asymmetry": 0.51}, "C13": {"Vzz_1e21_V_per_m2": -1.42, "asymmetry": 0.31}, "C14": {"Vzz_1e21_V_per_m2": 3.59, "asymmetry": 0.11}, "H1": {"Vzz_1e21_V_per_m2": 2.81, "asymmetry": 0.09, "isotope": "2H", "quadrupole_coupling_size_MHz": 0.194, "highest_NQR_line_MHz": 0.15}, "H2": {"Vzz_1e21_V_per_m2": 2.84, "asymmetry": 0.07, "isotope": "2H", "quadrupole_coupling_size_MHz": 0.196, "highest_NQR_line_MHz": 0.15}, "H3": {"Vzz_1e21_V_per_m2": 2.62, "asymmetry": 0.11, "isotope": "2H", "quadrupole_coupling_size_MHz": 0.181, "highest_NQR_line_MHz": 0.14}, "H4": {"Vzz_1e21_V_per_m2": 2.82, "asymmetry": 0.08, "isotope": "2H", "quadrupole_coupling_size_MHz": 0.195, "highest_NQR_line_MHz": 0.15}, "H5": {"Vzz_1e21_V_per_m2": 2.83, "asymmetry": 0.04, "isotope": "2H", "quadrupole_coupling_size_MHz": 0.196, "highest_NQR_line_MHz": 0.149}, "H6": {"Vzz_1e21_V_per_m2": 2.79, "asymmetry": 0.07, "isotope": "2H", "quadrupole_coupling_size_MHz": 0.193, "highest_NQR_line_MHz": 0.148}, "H7": {"Vzz_1e21_V_per_m2": 2.11, "asymmetry": 0.32, "isotope": "2H", "quadrupole_coupling_size_MHz": 0.146, "highest_NQR_line_MHz": 0.121}, "H8": {"Vzz_1e21_V_per_m2": 2.74, "asymmetry": 0.05, "isotope": "2H", "quadrupole_coupling_size_MHz": 0.189, "highest_NQR_line_MHz": 0.144}, "H9": {"Vzz_1e21_V_per_m2": 2.88, "asymmetry": 0.05, "isotope": "2H", "quadrupole_coupling_size_MHz": 0.199, "highest_NQR_line_MHz": 0.152}, "H10": {"Vzz_1e21_V_per_m2": 2.59, "asymmetry": 0.04, "isotope": "2H", "quadrupole_coupling_size_MHz": 0.179, "highest_NQR_line_MHz": 0.136}, "H11": {"Vzz_1e21_V_per_m2": 2.66, "asymmetry": 0.08, "isotope": "2H", "quadrupole_coupling_size_MHz": 0.184, "highest_NQR_line_MHz": 0.142}, "H12": {"Vzz_1e21_V_per_m2": 2.82, "asymmetry": 0.05, "isotope": "2H", "quadrupole_coupling_size_MHz": 0.195, "highest_NQR_line_MHz": 0.148}, "N1": {"Vzz_1e21_V_per_m2": -10.6, "asymmetry": 0.33, "Vzz_axis": "at 41° to its shortest bond (to C)", "isotope": "14N", "quadrupole_coupling_size_MHz": 5.26, "highest_NQR_line_MHz": 4.38}, "N2": {"Vzz_1e21_V_per_m2": -8.63, "asymmetry": 0.67, "Vzz_axis": "at 45° to its shortest bond (to C)", "isotope": "14N", "quadrupole_coupling_size_MHz": 4.27, "highest_NQR_line_MHz": 3.92}, "N3": {"Vzz_1e21_V_per_m2": -9.89, "asymmetry": 0.34, "Vzz_axis": "at 59° to its shortest bond (to C)", "isotope": "14N", "quadrupole_coupling_size_MHz": 4.89, "highest_NQR_line_MHz": 4.08}, "N4": {"Vzz_1e21_V_per_m2": -8.73, "asymmetry": 0.65, "Vzz_axis": "at 83° to the line to its nearest atom, an H", "isotope": "14N", "quadrupole_coupling_size_MHz": 4.31, "highest_NQR_line_MHz": 3.94}, "N5": {"Vzz_1e21_V_per_m2": 7.54, "asymmetry": 0.64, "Vzz_axis": "at 44° to its shortest bond (to C)", "isotope": "14N", "quadrupole_coupling_size_MHz": 3.73, "highest_NQR_line_MHz": 3.39}, "N6": {"Vzz_1e21_V_per_m2": -10.0, "asymmetry": 0.36, "Vzz_axis": "at 59° to its shortest bond (to C)", "isotope": "14N", "quadrupole_coupling_size_MHz": 4.95, "highest_NQR_line_MHz": 4.15}, "S1": {"Vzz_1e21_V_per_m2": -23.3, "asymmetry": 0.81, "isotope": "33S", "quadrupole_coupling_size_MHz": 39.2, "highest_NQR_line_MHz": 21.6}, "S2": {"Vzz_1e21_V_per_m2": 17.0, "asymmetry": 0.88, "isotope": "33S", "quadrupole_coupling_size_MHz": 28.6, "highest_NQR_line_MHz": 16.0}}}, "ground_state": {"method": "r²SCAN+rVV10", "program": "dft", "energy_above_hull_meV_per_atom": 275, "magnetic_order": "none"}, "notes_on_the_results": {"notes": ["By Löwdin's projections, N1's p orbital along the axis of Vzz holds 1.58 electrons, and the two across it 1.09 each on average; N3's p orbital along the axis of Vzz holds 1.62 electrons, and the two across it 1.14 each on average; N6's p orbital along the axis of Vzz holds 1.63 electrons, and the two across it 1.14 each on average. These counts move charge from anions to cations, so they compare only between sites with like neighbours, and to about 0.03 electron. In our tests such counts followed large changes of a gradient, but not always those of about 10%.", "Where the asymmetry is near 1, Vzz's sign and axis say little."]}, "run_times": {"this_property": ["r²SCAN+rVV10 single point with electric field gradients (68 atoms, 64 k-points): 37 s on 16 vCPUs (Intel Xeon).", "r²SCAN+rVV10 single point (68 atoms, 64 k-points): 94 s on 16 vCPUs (Intel Xeon).", "Together these used 35 vCPU-minutes."]}}